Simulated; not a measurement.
{"formula": "CaNiCuSi2", "space_group": "I-4m2", "property": "relaxed structure and formation energy", "method": {"name": "r²SCAN", "program": "dft", "known_error": "On alloys and other crystals with few anions or none in our tests, it missed measured formation enthalpies by 0.05 eV per atom and volumes by 1.5% on average. Its competing phases and elements may have used any of our builds. Put on one zero, their energies agreed within 0.13 meV per atom in nine of ten, but about one magnetic run in fifty ended in another state."}, "notes": ["A learned potential took the relaxation's first steps, and DFT finished it. No distortion of lower symmetry was looked for, except any that an order of spins or orbitals brings, so the crystal may be unstable against one.", "The hull is built from a list of measured and predicted phases of these elements, in the same method. Most of those were relaxed by a learned potential and then loosely by DFT, which in a few left the potential's cell as it was.", "In our tests the cohesive energies of 22 transition metals missed by 0.4 eV per atom on average, and a compound carries its elements' errors in proportion.", "The states at the Fermi level are averaged over about 0.1 eV.", "The formation energy is relative to fcc Ca, ferromagnetic fcc Ni, fcc Cu and diamond Si.", "Our list of phases has no other structure of this formula, so none was compared."], "structure": {"cell": {"a": 4.012, "c": 9.668}, "sites": [["Ca", "2a", 0, 0, 0], ["Ni", "2c", 0, 0.5, 0.25], ["Cu", "2d", 0, 0.5, 0.75], ["Si", "4e", 0, 0, 0.3738]], "relaxed_in": "r²SCAN", "before_relaxation": {"source": "a calculated one from the Open Quantum Materials Database", "space_group": "I-4m2", "cell": {"a": 4.026, "c": 9.719}, "sites": [["Ca", "2a", 0, 0, 0], ["Ni", "2c", 0, 0.5, 0.25], ["Cu", "2d", 0, 0.5, 0.75], ["Si", "4e", 0, 0, 0.3751]]}}, "values": {"formation_energy_eV_per_atom": -0.524, "energy_above_hull_meV_per_atom": 19, "cohesive_energy_eV_per_atom": 4.52, "band_gap_eV": 0.0, "states_at_fermi_level_per_eV_per_atom": 0.48, "unenhanced_sommerfeld_coefficient_mJ_per_K2_per_mol_of_atoms": 1.14, "density_g_per_cm3": 4.66, "volume_Å3_per_atom": 15.56, "magnetic_order": "none", "dimensions_of_bonding": 3, "is_polar": false, "nearest_neighbours_Å": {"Cu–Si": 2.34, "Ni–Si": 2.34, "Ca–Si": 3.09}, "neighbours": {"Ca": "8 Si at 3.09 Å, 4 Ni at 3.14 Å and 4 Cu at 3.14 Å [2 more Si at 3.61 Å]", "Ni": "4 Si at 2.34 Å, 4 Cu at 2.84 Å and 4 Ca at 3.14 Å", "Cu": "4 Si at 2.34 Å, 4 Ni at 2.84 Å and 4 Ca at 3.14 Å", "Si": "2 Ni at 2.34 Å, 2 Cu at 2.34 Å, 1 Si at 2.44 Å and 4 Ca at 3.09 Å [1 more Ca at 3.61 Å]"}, "lowest_mixture_of_other_formulas": [{"formula": "CaCu2Si2", "space_group": "I4/mmm", "share_of_atoms": 0.5, "formation_energy_eV_per_atom": -0.432, "structure_is_from": "the Materials Project"}, {"formula": "CaNi2Si2", "space_group": "I4/mmm", "share_of_atoms": 0.5, "formation_energy_eV_per_atom": -0.653, "structure_is_from": "the Materials Project"}], "energy_above_that_mixture_meV_per_atom": 19}, "notes_on_the_results": {"notes": ["No lower state came from starting with parallel or opposed spins."]}, "run_times": {"relaxation_and_ground_state": ["The learned potential PET-OMat, first guess at the structure, which DFT may not use (5 atoms): 18 s on 4 vCPUs (AMD EPYC).", "r²SCAN single point, 11 runs: from 7 s (5 atoms, 400 k-points, light settings) to 32 s (10 atoms, 216 k-points, spin-polarised, light settings) on 4 vCPUs (AMD EPYC), summing to 2.5 min.", "r²SCAN single point (10 atoms, 256 k-points, spin-polarised, light settings): 19 s on 16 vCPUs (AMD EPYC).", "r²SCAN relaxation, 2 runs (5 atoms, 5 steps): 14 s (512 k-points) and 22 s (1,125 k-points) on 4 vCPUs (AMD EPYC).", "r²SCAN single point with band energies (5 atoms, 576 k-points, bands at 284 k-points): 24 s on 4 vCPUs (AMD EPYC).", "Together these used 20 vCPU-minutes."]}}